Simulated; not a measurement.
{"material": "amorphous SiO₂/largely crystalline HfO₂ with an oxide layer of 50% La and 50% Lu", "family": "dipole layers between amorphous silica and largely crystalline hafnia", "design": {"dopant": "La", "codopant": "Lu", "share": 50}, "added_cations_1e14_per_cm2": {"La": 3.63, "Lu": 3.63}, "method": "Learned potentials made this structure. NEP89 quenched the two films, and PET-MAD relaxed them, and then, with every mass set to 25 u, melted the middle of the stack at 5000 K, held it at 3200 K for 4.5 ps, cooled it to 1400 K in 9 ps and then to 100 K, and relaxed it. r²SCAN at 500 eV (PAW, Γ point, dipole correction) then relaxed it for up to 12 steps, towards 0.12 eV/Å. Atoms tagged 0 stayed where the potentials put them, and those tagged 2 moved as one body. The undoped stacks' and crystalline oxides' values were calculated beforehand in the DFT code, with the same PAW files. A threshold shift is the vacuum step of a blank, which is the same stack with a layer of HfO₂, less this stack's.", "check_against_measurements": "This method missed its check: for six elements, differences between mean shifts were 0.32 V off, where 0.25 was allowed and predicting no change gives 0.44. That supports a large change's direction, and not its size. The other quantities are unchecked. No measured shift was compared for Lu.", "limits": "There is no silicon channel, gate metal or fixed charge, and the layer was put at the interface by hand. The potentials have no explicit long-range electrostatics. PET-MAD's energies favour large dipoles more than r²SCAN's do, so it probably exaggerates differences between layers. The slab's free faces can set its gap. The melt's height is fixed by an assumed volume for each oxide, which the added thickness mostly repeats.", "note": "This is one small glass. Its step scatters from glass to glass by 0.6 to 1.2 V, depending on the layer, so only the mean of many is a prediction. A state's shares are as the DFT code divides it among the atoms, and another division would give other shares.", "zero_of_the_shifts": "The blank only adds HfO₂ to HfO₂, which should shift nothing, yet its vacuum step lies 0.26 ± 0.05 V from that of the stack with no layer, for an unknown cause. So the zero of these shifts is unsure by about that much, and those from the blank were mostly more negative than the measured ones.", "threshold_shift_of_all_cells_V": {"mean": -0.413, "standard_error": 0.068, "cells": 128, "mean_from_the_stack_with_no_layer": -0.148}, "r2SCAN": {"vacuum_step_hafnia_less_silica_eV": -0.817, "slab_gap_eV": 4.365, "highest_filled_state_shares": {"O": 0.94, "Si": 0.0, "Hf": 0.05, "La": 0.0, "Lu": 0.01}, "lowest_empty_state_shares": {"O": 0.4, "Si": 0.0, "Hf": 0.6, "La": 0.0, "Lu": 0.0}, "threshold_shift_V": -0.86, "largest_force_left_eV_per_angstrom": 0.998, "dopants": {"La": {"effective_coordination_number": 5.73, "oxygen_bond_angstrom": 2.436, "share_of_its_oxygens_on_Si": 0.59, "share_of_its_oxygens_on_Hf": 0.36}, "Lu": {"effective_coordination_number": 5.43, "oxygen_bond_angstrom": 2.211, "share_of_its_oxygens_on_Si": 0.2, "share_of_its_oxygens_on_Hf": 0.7}}, "Si_O_Si_bridges": 44, "oxygens_on_one_Si": 8, "O_O_bonds": 0}, "structure_from_the_learned_potentials": {"cell_angstrom": [10.5, 10.5, 29.0], "elements": "O O O O Si O O Si Si Si O O Si O O O O Si Si O O O O O Si Si O Si O O O O O Si Si Si O Si Si Si Si O O O O O O Si O O O O O O O O O O Si Si Si O O Si O O Si O O O Si O O O Hf O O Hf O O O Hf O O Hf O Hf Hf O O O O Hf Hf Hf O O O Hf Hf O O O O O O O Hf Hf Hf Hf O O Hf Hf O O O O Hf O O Hf Hf O Hf O Hf O O O Hf O O O O O O Hf O O O O O O O La O O La O Lu O Lu O O La Lu O O O O Lu La", "tags": "01001011111001110110111010011010100000000111001001101010000100000110111021211212122221222112111221122222221111111222111112112112121212122222121111111111111111111111", "positions_angstrom": [[6.782, 2.084, 7.347], [8.849, 10.499, 14.546], [2.41, 1.189, 8.145], [6.141, 0.869, 5.108], [1.796, 5.188, 11.885], [6.708, 7.78, 6.376], [5.228, 7.571, 11.944], [0.001, 1.117, 11.319], [9.967, 5.083, 9.625], [6.504, 8.58, 11.788], [2.612, 3.741, 12.027], [4.824, 8.987, 5.229], [7.979, 6.825, 6.794], [4.798, 2.089, 11.874], [4.758, 6.116, 9.742], [0.989, 5.427, 13.243], [10.348, 5.186, 8.03], [2.451, 0.381, 9.567], [8.553, 7.718, 9.718], [9.706, 1.882, 7.75], [1.463, 1.119, 10.618], [9.692, 8.438, 10.55], [8.834, 6.144, 10.149], [5.014, 4.557, 7.545], [5.214, 0.792, 10.934], [10.426, 5.354, 6.414], [1.465, 5.712, 5.962], [8.874, 3.512, 11.783], [2.1, 9.351, 9.194], [2.702, 5.34, 8.24], [9.248, 3.741, 10.184], [10.083, 3.88, 5.858], [10.229, 2.521, 12.165], [9.359, 0.531, 8.584], [7.016, 2.098, 5.735], [4.957, 0.007, 5.836], [5.346, 5.989, 5.286], [6.513, 0.741, 8.204], [1.21, 9.049, 7.868], [5.143, 7.518, 5.896], [9.977, 2.309, 6.204], [7.098, 8.228, 10.302], [0.972, 0.918, 14.515], [7.574, 2.623, 12.012], [9.336, 6.486, 5.919], [7.905, 10.429, 8.223], [3.852, 0.236, 10.326], [2.366, 6.455, 7.113], [0.948, 1.643, 5.869], [5.972, 10.176, 11.858], [6.136, 1.201, 9.694], [7.331, 5.355, 6.983], [10.354, 10.428, 12.385], [8.602, 1.874, 5.395], [4.023, 3.604, 9.837], [1.222, 7.476, 7.658], [6.362, 3.542, 5.334], [3.753, 7.246, 6.759], [2.174, 0.802, 6.549], [4.513, 6.28, 11.349], [5.979, 4.816, 6.264], [10.334, 9.829, 8.143], [5.356, 10.391, 7.434], [4.13, 4.898, 8.861], [1.809, 9.721, 6.52], [0.795, 5.297, 10.586], [4.14, 3.524, 11.465], [3.577, 0.885, 5.728], [9.418, 0.908, 10.145], [4.995, 4.821, 11.987], [10.379, 10.306, 14.024], [8.545, 7.534, 8.114], [7.713, 5.489, 22.066], [8.778, 2.904, 14.767], [2.461, 6.608, 22.362], [9.66, 9.275, 19.788], [7.851, 1.582, 17.973], [9.463, 1.357, 22.364], [6.207, 1.582, 20.103], [7.711, 8.015, 21.874], [4.327, 1.747, 17.729], [4.211, 4.025, 23.462], [4.203, 2.768, 21.879], [5.961, 7.981, 23.825], [2.461, 1.36, 22.364], [2.816, 10.032, 16.744], [5.963, 6.607, 22.357], [4.21, 9.274, 23.46], [2.464, 5.174, 23.892], [2.365, 1.605, 20.215], [0.715, 1.224, 18.217], [0.708, 8.015, 21.876], [5.991, 0.55, 18.249], [4.09, 8.382, 16.107], [2.734, 0.514, 18.523], [5.964, 5.173, 23.886], [0.709, 2.766, 21.881], [2.369, 6.981, 16.322], [4.486, 3.145, 16.251], [5.962, 1.357, 22.362], [9.462, 2.73, 23.834], [2.459, 7.982, 23.832], [5.961, 10.421, 23.889], [2.462, 10.423, 23.89], [4.211, 0.242, 22.07], [7.711, 2.765, 21.878], [1.467, 4.227, 18.627], [9.263, 5.391, 18.393], [7.783, 2.792, 19.716], [0.726, 2.731, 19.705], [4.079, 8.216, 19.829], [9.008, 6.898, 14.958], [5.735, 7.175, 15.873], [0.711, 9.27, 23.461], [7.712, 9.27, 23.459], [9.462, 10.42, 23.89], [7.887, 6.947, 17.998], [4.195, 7.255, 18.12], [5.944, 7.26, 20.149], [9.376, 0.183, 18.356], [9.407, 6.732, 20.227], [7.712, 0.24, 22.072], [2.504, 5.87, 18.065], [7.811, 8.023, 19.736], [9.461, 7.978, 23.828], [0.65, 7.978, 19.811], [9.561, 3.957, 19.762], [7.713, 4.023, 23.459], [7.326, 4.463, 18.677], [9.46, 5.172, 23.888], [2.15, 9.244, 19.406], [0.712, 4.022, 23.465], [2.48, 6.763, 20.1], [5.96, 2.733, 23.83], [3.881, 9.246, 14.416], [0.712, 0.239, 22.071], [0.714, 5.487, 22.072], [2.46, 2.732, 23.836], [9.464, 6.606, 22.359], [4.203, 8.017, 21.876], [9.431, 1.489, 20.165], [4.211, 5.491, 22.071], [4.515, 10.053, 19.246], [9.652, 4.844, 16.546], [4.045, 4.696, 17.572], [5.06, 1.699, 14.968], [7.163, 1.541, 13.911], [0.475, 6.794, 18.166], [2.695, 2.915, 15.46], [9.733, 7.239, 12.58], [7.426, 9.682, 18.762], [8.098, 4.859, 14.991], [6.191, 4.312, 15.911], [0.279, 7.633, 16.055], [8.857, 4.822, 12.774], [5.661, 9.78, 16.673], [7.55, 8.634, 15.618], [5.915, 5.812, 17.555], [9.693, 9.277, 16.969], [0.395, 8.78, 14.259], [2.916, 6.349, 11.631], [7.536, 8.347, 12.989], [3.11, 0.614, 14.931], [0.544, 3.342, 14.598]]}, "structure_after_r2SCAN": {"cell_angstrom": [10.5, 10.5, 29.0], "elements": "O O O O Si O O Si Si Si O O Si O O O O Si Si O O O O O Si Si O Si O O O O O Si Si Si O Si Si Si Si O O O O O O Si O O O O O O O O O O Si Si Si O O Si O O Si O O O Si O O O Hf O O Hf O O O Hf O O Hf O Hf Hf O O O O Hf Hf Hf O O O Hf Hf O O O O O O O Hf Hf Hf Hf O O Hf Hf O O O O Hf O O Hf Hf O Hf O Hf O O O Hf O O O O O O Hf O O O O O O O La O O La O Lu O Lu O O La Lu O O O O Lu La", "tags": "01001011111001110110111010011010100000000111001001101010000100000110111021211212122221222112111221122222221111111222111112112112121212122222121111111111111111111111", "positions_angstrom": [[6.782, 2.084, 7.347], [9.598, 10.278, 15.26], [2.41, 1.189, 8.145], [6.141, 0.869, 5.108], [1.87, 5.24, 11.89], [6.708, 7.78, 6.376], [5.501, 7.429, 11.925], [0.022, 0.98, 11.358], [9.996, 5.074, 9.617], [6.601, 8.629, 11.803], [2.611, 3.757, 12.027], [4.824, 8.987, 5.229], [7.979, 6.825, 6.794], [4.726, 2.045, 11.842], [4.813, 6.096, 9.721], [1.103, 5.49, 13.277], [10.348, 5.186, 8.03], [2.496, 0.313, 9.548], [8.644, 7.749, 9.689], [9.706, 1.882, 7.75], [1.508, 0.813, 10.74], [9.852, 8.449, 10.432], [8.881, 6.162, 10.132], [5.014, 4.557, 7.545], [5.24, 0.799, 10.906], [10.426, 5.354, 6.414], [1.465, 5.712, 5.962], [8.992, 3.336, 11.631], [2.172, 9.295, 9.138], [2.702, 5.34, 8.24], [9.29, 3.694, 10.049], [10.083, 3.88, 5.858], [10.432, 2.498, 11.975], [9.359, 0.531, 8.584], [7.016, 2.098, 5.735], [4.957, 0.007, 5.836], [5.346, 5.989, 5.286], [6.513, 0.741, 8.204], [1.21, 9.049, 7.868], [5.143, 7.518, 5.896], [9.977, 2.309, 6.204], [7.249, 8.304, 10.338], [1.552, 0.584, 14.162], [7.791, 2.339, 11.953], [9.336, 6.486, 5.919], [7.905, 10.429, 8.223], [3.928, 0.204, 10.233], [2.366, 6.455, 7.113], [0.948, 1.643, 5.869], [5.966, 10.164, 11.812], [6.169, 1.242, 9.687], [7.331, 5.355, 6.983], [10.042, 10.512, 12.608], [8.602, 1.874, 5.395], [3.99, 3.605, 9.831], [1.222, 7.476, 7.658], [6.362, 3.542, 5.334], [3.753, 7.246, 6.759], [2.174, 0.802, 6.549], [4.639, 6.232, 11.339], [5.979, 4.816, 6.264], [10.334, 9.829, 8.143], [5.356, 10.391, 7.434], [4.13, 4.898, 8.861], [1.809, 9.721, 6.52], [0.805, 5.342, 10.629], [4.136, 3.501, 11.455], [3.577, 0.885, 5.728], [9.462, 0.829, 10.156], [5.048, 4.755, 11.961], [10.784, 10.056, 14.082], [8.545, 7.534, 8.114], [8.132, 5.119, 21.388], [9.265, 2.592, 14.479], [2.88, 6.238, 21.685], [9.928, 9.029, 19.387], [8.245, 1.227, 17.338], [9.882, 0.987, 21.686], [6.646, 1.181, 19.456], [8.13, 7.645, 21.196], [4.72, 1.366, 17.179], [4.63, 3.655, 22.785], [4.622, 2.398, 21.202], [6.381, 7.611, 23.148], [2.88, 0.99, 21.686], [3.264, 9.616, 16.166], [6.382, 6.237, 21.68], [4.63, 8.904, 22.783], [2.883, 4.804, 23.215], [2.796, 1.229, 19.578], [1.166, 0.83, 17.554], [1.127, 7.645, 21.199], [6.394, 0.201, 17.6], [4.444, 7.935, 15.508], [3.184, 0.125, 17.927], [6.384, 4.803, 23.209], [1.129, 2.396, 21.204], [2.853, 6.399, 15.734], [4.981, 2.837, 15.772], [6.382, 0.987, 21.685], [9.881, 2.36, 23.157], [2.878, 7.612, 23.154], [6.381, 10.051, 23.212], [2.882, 10.053, 23.213], [4.63, -0.128, 21.393], [8.13, 2.395, 21.201], [1.965, 3.676, 17.917], [9.693, 5.041, 17.875], [8.22, 2.39, 19.057], [1.161, 2.307, 19.058], [4.458, 7.858, 19.197], [9.203, 6.602, 14.558], [6.13, 6.782, 15.377], [1.13, 8.9, 22.784], [8.131, 8.9, 22.782], [9.882, 10.05, 23.213], [8.315, 6.576, 17.402], [4.576, 6.897, 17.51], [6.371, 6.864, 19.462], [9.859, -0.213, 17.685], [9.796, 6.412, 19.538], [8.132, -0.13, 21.395], [2.963, 5.412, 17.57], [8.224, 7.727, 19.117], [9.88, 7.608, 23.151], [0.965, 7.769, 18.985], [10.02, 3.582, 19.157], [8.132, 3.653, 22.782], [7.793, 4.095, 18.07], [9.88, 4.802, 23.211], [2.604, 8.909, 18.869], [1.132, 3.652, 22.788], [2.863, 6.413, 19.471], [6.38, 2.363, 23.153], [4.17, 8.823, 13.83], [1.132, -0.131, 21.394], [1.133, 5.117, 21.395], [2.88, 2.362, 23.158], [9.883, 6.236, 21.682], [4.622, 7.647, 21.199], [9.863, 1.109, 19.455], [4.63, 5.121, 21.394], [4.995, 9.667, 18.633], [10.25, 4.694, 15.96], [4.564, 4.247, 17.232], [5.706, 1.306, 14.634], [7.804, 0.967, 13.766], [0.998, 6.183, 17.648], [3.285, 2.645, 14.829], [9.836, 7.115, 12.387], [7.902, 9.255, 17.865], [8.459, 4.532, 14.593], [6.59, 4.032, 15.462], [0.758, 6.874, 15.503], [8.92, 4.701, 12.506], [5.967, 9.417, 16.051], [7.916, 8.216, 15.508], [6.309, 5.488, 17.131], [10.759, 8.484, 17.066], [0.64, 8.487, 13.956], [3.034, 6.348, 11.622], [7.688, 8.642, 12.992], [3.717, 0.26, 14.404], [1.027, 3.041, 14.418]]}, "run_times": ["melt and quench of 2 cells with the learned potential PET-MAD, 64 runs (164 atoms): 2,017 to 5,329 s each on 4 vCPUs (AMD EPYC, Intel Xeon).", "r²SCAN relaxation, 128 runs (164 atoms): 129 to 757 s each on 16 vCPUs (AMD EPYC, Intel Xeon).", "HSE06 single point, 4 runs (164 atoms): 446 to 732 s each on 16 vCPUs (AMD EPYC, Intel Xeon)."]}